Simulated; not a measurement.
{"material": "amorphous Si₃N₄", "defect": "C in place of N", "method": "These results are calculated by density functional theory, in the hybrid HSE06 unless a key names another functional. The film is modelled by 6 periodic cells, with no surface, which were chosen from 32 for a low energy, a wide gap and few dangling bonds. First learned NEP potentials quenched them from the melt at about 20 K/ps and a chosen density, with springs against gas molecules, and the learned PET-MAD-S 1.6 annealed those. r²SCAN then aged each by keeping whichever of over 100 local disturbances lowered it, and r²SCAN+rVV10 relaxed it to zero stress. Plain r²SCAN then relaxed its atoms once more. Each site is a random N atom of a cell. The film only relaxes about the defect, and isn't melted or annealed with it, so an impurity that was there during growth may be bonded otherwise. Our plane-wave PAW DFT code relaxed each charge at fixed volume and spin, first in r²SCAN (500 eV) from distorted starts and from the neighbouring charges' structures, and then in HSE06 (450 eV) from the best of those, at Γ. Spin–orbit coupling and zero-point motion are left out. Charged cells have Kumagai and Oba's correction, and vertical levels that of Gake et al., both in our own code, with the film's dielectric constants from perturbation theory in r²SCAN, at Γ in one to three of its cells.", "known_error": "In our tests, mostly on vacancies, H and main-group guests in oxides and nitrides, a site's thermodynamic level in HSE06 moved by 0.05 eV in VASP at the same structures (root mean square), by 0.2 in a cell four times as large, and by 0.2 with 60% more starts, which moved a mean of six sites by 0.1. Most hardly moved, and a few by 1 eV or more. Those starts moved HSE06's vertical levels by 0.4 eV, and formation energies in both HSE06 and r²SCAN by 0.2, apart from two sites in Si₃N₄. Where we compared them, HSE06's gaps of such cells lay from about 1.5 eV under measured ones (SiO₂ and AlN) to about 1 over (Nb₂O₅), so whether a level near an edge is in a real film's gap isn't settled.", "check_against_measurements": "We found no measured level of an identified defect in an amorphous nitride. In HSE06, eleven vertical levels in amorphous oxides were 0.9 eV from measured absorption, photoemission and detrapping energies (root mean square), which misses our bar of 0.6, though an absorption also has the attraction that these leave out. The error in a change was 1.2 eV, against 2.1 for predicting none. HSE06's thermodynamic levels in two silicate glasses failed against redox potentials in melts: under 80% of pairs were in order, and changes were worse than predicting none. A melt compensates each charge and these cells don't, and the errors follow the defect's charge, by about 1 eV for each unit.", "warnings": ["Some of these results are doubtful; see the notes after them."], "definitions": "A level is the Fermi level at which two relaxed charges are equal in energy, whatever barrier lies between them. A vertical level keeps the atoms of its first charge, and has no attraction between electron and hole. Each method's edges are its own highest filled and lowest empty levels of the same cell with nothing added. They can be tail states, and they and the film's own traps can lie on the miscoordinated atoms that a fast quench leaves. U is the level at which a charge gains an electron less that at which it loses one. It is given only at sites where every carrier is on or beside the defect, so its mean needn't be the difference of the mean levels. A carrier counts as spread if under about half of it lies in a sphere of 15 atoms' volume. So small a cell can't hold a shallow, hydrogen-like state. A state with no unpaired electron is spin-restricted. Each method has its own state of each charge, which is the lowest that it found, except that one with a spread carrier has to be 0.7 eV lower to count, and one with a carrier trapped elsewhere 0.5 eV. Charges that weren't tried can be lower, as the film itself can trap further carriers. A bond is any contact within 0.45 Å of the covalent radii's sum that no third atom bridges at over 80°. Formation energies have the Fermi level at the method's own valence edge, and exchange atoms with graphite and N₂ molecules. They leave out what the glass itself gained, where undoing the defect shows a gain. An atom's spin or share is that in its Voronoi cell.", "charges_tried": ["+2", "+1", "0", "−1"], "site": "5 of 6", "place_angstrom": [8.13, 8.81, 0.47], "bonds_of_the_N_that_was_there_in_r2scan": "Si at 1.71, Si at 1.71, Si at 1.76 Å", "the_host_cells_atoms_by_number_of_bonds_in_r2scan": {"N": {"3": 62, "4": 2}, "Si": {"4": 46, "5": 2}}, "structure_before_relaxing_made_from_the_r2scan_host": {"lattice_angstrom": [[10.525, -0.231, 0.111], [-0.231, 10.888, -0.115], [0.111, -0.115, 10.634]], "positions_angstrom": {"N1": [6.14, 2.13, 5.63], "N2": [4.15, 8.65, 9.41], "N3": [0.0, 9.87, 6.11], "N4": [9.1, 1.1, 1.69], "N5": [2.66, 4.14, 2.03], "N6": [0.7, 3.73, 5.88], "N7": [0.6, 5.98, 2.21], "N8": [2.1, 9.37, 7.78], "N9": [10.3, 8.04, 4.06], "N10": [5.44, 8.87, 4.57], "N11": [0.12, 5.37, 7.87], "N12": [2.52, 6.54, 8.42], "N13": [10.25, 6.74, 10.46], "N14": [2.95, 8.1, 3.12], "N15": [2.86, 10.4, 5.28], "N16": [4.92, 2.4, 8.09], "N17": [0.61, 7.28, 6.35], "N18": [9.26, -0.08, 9.71], "N19": [9.66, 2.34, 9.97], "N20": [4.09, 3.38, 10.2], "N21": [3.01, 10.22, 1.38], "N22": [3.93, 6.18, 0.25], "N23": [1.98, 7.76, 0.43], "N24": [7.97, 9.68, 3.12], "N25": [8.22, 8.2, 5.68], "N26": [0.35, 0.19, 3.72], "N27": [6.12, 10.61, 1.55], "N28": [1.26, 1.12, 6.49], "N29": [5.15, 4.62, 6.05], "N30": [10.47, 2.83, 3.38], "N31": [7.03, 5.16, 3.85], "N32": [1.1, 1.26, 0.99], "N33": [8.49, 5.02, 9.68], "N34": [3.44, 2.35, 5.84], "N35": [2.41, 1.85, 3.49], "N36": [1.78, 5.57, 4.56], "N37": [6.83, 9.54, 8.66], "N38": [6.42, 5.4, 0.99], "N39": [5.69, 7.95, 1.97], "N40": [5.95, 7.3, 7.39], "N41": [8.55, 3.98, 1.61], "N42": [3.24, 7.78, 5.89], "N43": [8.38, 3.35, 5.62], "N44": [6.32, 7.19, 10.03], "N45": [8.67, 6.76, 2.26], "N46": [4.72, 10.14, 7.23], "N47": [7.15, 2.58, 10.06], "N48": [4.84, 0.74, 3.73], "N49": [4.03, 1.66, 1.36], "N50": [7.44, 1.88, 3.26], "N51": [3.21, 0.65, 9.47], "N52": [7.64, 5.71, 6.67], "N53": [7.04, 10.66, 5.75], "N54": [5.97, 4.81, 8.76], "N55": [2.23, 3.36, 8.13], "N56": [9.67, 5.49, 4.77], "N57": [7.55, 1.21, 7.78], "N58": [4.93, 3.42, 3.47], "N59": [4.44, 6.27, 3.86], "N60": [1.66, 4.91, 10.36], "N61": [8.75, 7.65, 8.43], "N62": [0.15, 9.09, 1.59], "N63": [9.34, 1.27, 5.51], "Si64": [6.0, 5.54, 7.22], "Si65": [1.6, 10.38, 6.49], "Si66": [8.34, 9.19, 9.41], "Si67": [9.95, 9.41, 3.14], "Si68": [3.11, 4.68, 0.42], "Si69": [2.07, 8.8, 1.75], "Si70": [3.39, 1.04, 4.69], "Si71": [2.76, 0.76, 0.57], "Si72": [5.68, 3.25, 9.38], "Si73": [6.94, 5.61, 9.91], "Si74": [6.44, 10.62, 7.35], "Si75": [1.4, 4.75, 3.05], "Si76": [4.68, 0.23, 2.08], "Si77": [8.56, 3.54, 10.53], "Si78": [7.62, 5.35, 2.2], "Si79": [7.73, 0.42, 2.46], "Si80": [8.31, 1.43, 9.26], "Si81": [0.03, 0.45, 5.46], "Si82": [3.52, 10.02, 8.53], "Si83": [10.05, 1.04, 0.24], "Si84": [0.92, 6.4, 0.55], "Si85": [4.72, 7.88, 3.34], "Si86": [3.43, 2.38, 8.95], "Si87": [5.4, 6.75, 0.8], "Si88": [5.9, 2.08, 3.99], "Si89": [7.67, 7.37, 7.05], "Si90": [4.92, 2.91, 6.47], "Si91": [7.75, 1.63, 6.09], "Si92": [7.14, 9.31, 4.81], "Si93": [3.21, 7.25, 9.87], "Si94": [9.61, 6.15, 8.97], "Si95": [9.91, 2.84, 5.18], "Si96": [3.59, 2.8, 2.58], "Si97": [9.41, 7.81, 1.01], "Si98": [4.15, 9.3, 5.74], "Si99": [8.1, 4.95, 5.23], "Si100": [0.47, 5.53, 5.91], "Si101": [5.34, 4.91, 4.3], "Si102": [8.87, 2.61, 2.54], "Si103": [2.08, 7.7, 7.17], "Si104": [0.91, 1.52, 2.78], "Si105": [9.96, 6.51, 3.39], "Si106": [2.89, 6.87, 4.43], "Si107": [6.92, 9.07, 1.65], "Si108": [1.61, 4.97, 8.63], "Si109": [10.02, 8.13, 5.72], "Si110": [5.72, 8.21, 8.82], "Si111": [1.89, 2.71, 6.55], "C112": [8.13, 8.81, 0.47]}}, "gap_in_hse06_ev": 4.1, "gap_in_r2scan_ev": 3.12, "levels": [{"charges": "+2/+1", "above_valence_edge_in_hse06_ev": 0.1, "below_conduction_edge_in_hse06_ev": 4.01, "above_valence_edge_in_r2scan_ev": -0.35, "notes_on_hse06": ["Here a carrier lies mainly on the film's atoms beyond the defect's first neighbours at charge +2, in a trap that the film has anyway or that the defect made."]}, {"charges": "+1/0", "above_valence_edge_in_hse06_ev": 1.92, "below_conduction_edge_in_hse06_ev": 2.19, "above_valence_edge_in_r2scan_ev": 1.06}, {"charges": "0/−1", "above_valence_edge_in_hse06_ev": 1.13, "below_conduction_edge_in_hse06_ev": 2.98, "above_valence_edge_in_r2scan_ev": 0.68}, {"charges": "+1/−1", "above_valence_edge_in_hse06_ev": 1.52, "below_conduction_edge_in_hse06_ev": 2.58, "above_valence_edge_in_r2scan_ev": 0.87}], "vertical_levels": [{"from_charge": "0", "to_charge": "−1", "above_valence_edge_in_hse06_ev": 2.5, "below_conduction_edge_in_hse06_ev": 1.61}], "u_by_charge_in_hse06_ev": {"0": -0.79}, "states_in_hse06": [{"charge": "+2", "unpaired_electrons": 1, "carriers": "some trapped elsewhere in the film", "lowest_of_the_charges_tried_at_fermi_levels": "below 0.10 eV", "formation_energy_in_r2scan_ev": 2.51, "correction_included_in_hse06_ev": 0.61, "bonds_of_the_added_C": "N at 1.54, Si at 1.85, Si at 1.86, Si at 1.88 Å", "new_bonds_between_anions": ["N44–C112 at 1.54 Å"], "atoms_with_most_spin": [{"atom": "N53", "spin": 0.69, "from_the_added_atom_angstrom": 5.7, "bonds": "Si at 1.71, Si at 1.75, Si at 2.05 Å"}, {"atom": "N1", "spin": 0.1, "from_the_added_atom_angstrom": 7.3, "bonds": "Si at 1.68, Si at 1.70, Si at 1.74 Å"}], "unpaired_electrons_tried_in_either_method": [1, 3], "starts": {"HSE06": 2, "r²SCAN": 16}, "largest_force_ev_per_angstrom": 0.023, "relaxed_positions_of_atoms_that_moved_over_0.15_angstrom": {"N9": [10.27, 8.07, 3.9], "N44": [6.55, 7.35, 10.16], "N62": [-0.59, 9.3, 1.24], "Si67": [9.8, 9.42, 2.94], "Si69": [2.54, 8.71, 1.78], "Si97": [9.12, 7.67, 0.91], "C112": [7.54, 8.32, 0.16]}}, {"charge": "+1", "unpaired_electrons": 0, "carriers": "on or beside the defect", "lowest_of_the_charges_tried_at_fermi_levels": "above 0.10 eV and below 1.52 eV", "formation_energy_in_r2scan_ev": 2.17, "correction_included_in_hse06_ev": 0.18, "bonds_of_the_added_C": "N at 1.54, Si at 1.86, Si at 1.86, Si at 1.88 Å", "new_bonds_between_anions": ["N44–C112 at 1.54 Å"], "unpaired_electrons_tried_in_either_method": [0, 2], "starts": {"HSE06": 1, "r²SCAN": 16}, "largest_force_ev_per_angstrom": 0.012, "relaxed_positions_of_atoms_that_moved_over_0.15_angstrom": {"N9": [10.28, 8.07, 3.89], "N44": [6.54, 7.35, 10.16], "N62": [-0.59, 9.29, 1.24], "Si67": [9.8, 9.42, 2.94], "Si69": [2.55, 8.72, 1.78], "Si85": [4.79, 7.82, 3.48], "Si97": [9.11, 7.67, 0.91], "C112": [7.54, 8.33, 0.17]}}, {"charge": "0", "unpaired_electrons": 1, "carriers": "on or beside the defect", "formation_energy_in_r2scan_ev": 3.22, "bonds_of_the_added_C": "Si at 1.79, Si at 1.79, Si at 1.81 Å", "atoms_with_most_spin": [{"atom": "C112", "spin": 0.66}, {"atom": "N44", "spin": 0.14, "from_the_added_atom_angstrom": 2.5, "bonds": "Si at 1.72, Si at 1.72, Si at 1.73 Å"}], "unpaired_electrons_tried_in_either_method": [1], "starts": {"HSE06": 1, "r²SCAN": 16}, "largest_force_ev_per_angstrom": 0.009}, {"charge": "−1", "unpaired_electrons": 0, "lowest_of_the_charges_tried_at_fermi_levels": "above 1.52 eV", "formation_energy_in_r2scan_ev": 3.9, "correction_included_in_hse06_ev": 0.19, "bonds_of_the_added_C": "N at 1.53, Si at 1.85, Si at 1.87, Si at 1.87 Å", "new_bonds_between_anions": ["N44–C112 at 1.53 Å"], "shortest_new_or_shortened_unbridged_contacts_between_the_films_cations": ["Si67–Si69 at 2.28 Å"], "unpaired_electrons_tried_in_either_method": [0], "starts": {"HSE06": 1, "r²SCAN": 9}, "largest_force_ev_per_angstrom": 0.027, "relaxed_positions_of_atoms_that_moved_over_0.15_angstrom": {"N9": [10.4, 8.01, 3.89], "N14": [3.08, 8.09, 3.24], "N21": [3.21, 10.24, 1.32], "N24": [7.54, 9.73, 3.13], "N27": [6.12, 10.77, 1.37], "N44": [6.52, 7.35, 10.16], "N62": [-0.78, 9.37, 1.29], "Si67": [10.72, 9.27, 2.74], "Si69": [2.28, 8.88, 1.92], "Si81": [0.06, 0.4, 5.28], "Si97": [9.05, 7.71, 0.97], "Si107": [6.73, 9.16, 1.67], "Si109": [10.03, 8.13, 5.55], "C112": [7.49, 8.32, 0.18]}}], "notes_on_the_results": {"warnings": ["In Si₃N₄, in both HSE06 and r²SCAN, a longer search lowered a few sites of defects in place of N by 2 eV or more, as the network rebonded about them, so these formation energies are the least settled."]}}